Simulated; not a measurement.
{"formula": "Zr3Ge2", "space_group": "P4/mbm", "property": "electric field gradients and quadrupole couplings", "method": {"name": "r²SCAN", "program": "dft", "known_error": "In our tests on 74 crystals, 83 quadrupole couplings of various elements lay typically 10% from the measured ones, and within 25% four times in five, though small ones can be far off."}, "notes": ["The gradients are for atoms at rest. Vzz is the tensor's principal value of largest size. A coupling is the size of eQVzz/h, for the isotope's tabulated quadrupole moment Q (Stone, IAEA, INDC(NDS)-0833, 2021). A site's number counts its element's sites in the structure's order."], "caution": "Some of these results are doubtful; see the notes after them.", "values": {"sites": {"Zr1": {"Vzz_1e21_V_per_m2": 1.03, "asymmetry": 0.0, "isotope": "91Zr", "quadrupole_coupling_size_MHz": 4.37, "highest_NQR_line_MHz": 1.31}, "Zr2": {"Vzz_1e21_V_per_m2": -0.66, "asymmetry": 0.38, "isotope": "91Zr", "quadrupole_coupling_size_MHz": 2.81, "highest_NQR_line_MHz": 0.82}, "Ge": {"Vzz_1e21_V_per_m2": 7.12, "asymmetry": 0.37, "Vzz_axis": "at right angles to c (towards a neighbouring Ge)", "isotope": "73Ge", "quadrupole_coupling_size_MHz": 33.7, "highest_NQR_line_MHz": 5.56}}}, "structure": {"cell": {"a": 7.212, "c": 3.747}, "sites": [["Zr", "2a", 0, 0, 0], ["Zr", "4h", 0.171, 0.671, 0.5], ["Ge", "4g", 0.3712, 0.8712, 0]], "relaxed_in": "r²SCAN", "starting_structure": "a calculated one from the Alexandria database"}, "ground_state": {"method": "r²SCAN", "program": "dft", "energy_above_hull_meV_per_atom": 0, "magnetic_order": "none"}, "notes_on_the_results": {"notes": ["By Löwdin's projections, Ge's p orbital along the axis of Vzz holds 0.94 electrons, and the two across it 1.11 each on average. These counts move charge from anions to cations, so they compare only between sites with like neighbours, and to about 0.03 electron. In our tests an imbalance of under 0.2 electron followed the gradient poorly.", "At Zr1 and Zr2, a coarser mesh of k-points may change the gradient by up to a quarter, or by 0.04 × 10²¹ V/m² where it is small."]}, "run_times": {"this_property": ["r²SCAN single point with electric field gradients, 2 runs (10 atoms): 8 s (980 k-points) and 20 s (1,920 k-points) on 16 vCPUs.", "r²SCAN single point (10 atoms, 448 k-points): 22 s on 4 vCPUs (AMD EPYC).", "Together these used 8.9 vCPU-minutes."]}}